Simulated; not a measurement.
{"formula": "RbCdB3O6", "space_group": "C2/c", "property": "elastic stiffness", "method": {"name": "r²SCAN, from the stresses under strains of about 1% with the atoms relaxed, at 0 K", "program": "dft", "known_error": "In our tests of r²SCAN on semiconductors and insulators without moments, the bulk modulus was typically 6% from the measured one (167 crystals), and the shear modulus 4%, mostly too high (57)."}, "notes": ["The constants are the independent ones, in Voigt's notation, with x along a and y in the plane of a and b.", "The first three moduli are a polycrystal's, as Hill's means of Reuss's and Voigt's bounds, and they give the sound speeds and the Debye temperature. The hydrostatic bulk modulus is a single crystal's, in the limit of zero pressure. The minimum conductivity is Cahill's estimate of what vibrations alone would carry in the same solid fully disordered, at high temperature, and isn't the crystal's.", "An elastically stable crystal can still have unstable vibrations.", "The remaining notes are on the crystal's structure and ground state.", "The gap in r²SCAN is typically 20 to 30% too narrow, by our tests."], "caution": "Some of these results are doubtful; see the notes after them.", "structure": {"cell": {"a": 7.409, "b": 13.36, "c": 12.627, "beta": 106.34}, "sites": [["Rb", "8f", 0.1884, 0.0059, 0.3702], ["Cd", "8f", 0.1697, 0.3231, 0.8775], ["B", "8f", 0.0091, 0.3224, 0.4111], ["B", "8f", 0.2342, 0.442, 0.3726], ["B", "8f", 0.2354, 0.2374, 0.6592], ["O", "8f", 0.0774, 0.4198, 0.4099], ["O", "8f", 0.1068, 0.2451, 0.3781], ["O", "8f", 0.1425, 0.3136, 0.6877], ["O", "8f", 0.1469, 0.3067, 0.0584], ["O", "8f", 0.1801, 0.1382, 0.6659], ["O", "8f", 0.1964, 0.0331, 0.1249]], "relaxed_in": "r²SCAN", "starting_structure": "a calculated one from the Materials Project"}, "values": {"bulk_modulus_GPa": 45.1, "shear_modulus_GPa": 13.7, "young_modulus_GPa": 37.2, "poisson_ratio": 0.36, "elastically_stable": true, "elastic_constants_GPa": {"C11": 98.3, "C12": 47.7, "C13": 29.3, "C22": 91.9, "C23": 25.2, "C33": 49.1, "C44": 8.0, "C55": 12.6, "C66": 20.2, "C15": -20.1, "C25": -5.3, "C35": 1.6, "C46": -6.3}, "density_g_per_cm3": 3.61, "hydrostatic_bulk_modulus_GPa": 40.8, "bulk_modulus_bounds_GPa": [40.8, 49.3], "shear_modulus_bounds_GPa": [10.0, 17.3], "universal_anisotropy_index": 3.9, "bulk_over_shear_modulus": 3.3, "young_moduli_along_x_y_z_GPa": [38.9, 65.0, 32.8], "linear_compressibilities_along_x_y_z_per_TPa": [5.4, 4.61, 14.5], "longitudinal_sound_speed_km_per_s": 4.18, "transverse_sound_speed_km_per_s": 1.94, "mean_sound_speed_km_per_s": 2.19, "debye_temperature_K": 273, "minimum_lattice_thermal_conductivity_W_per_m_K": 0.79}, "ground_state": {"method": "r²SCAN", "program": "dft", "energy_above_hull_meV_per_atom": 11, "magnetic_order": "none"}, "notes_on_the_results": {"notes": ["The crystal is so anisotropic that its polycrystal's shear modulus, and what follows from that, is only a rough guide."]}, "run_times": {"this_property": ["r²SCAN relaxation in a fixed cell for the elastic constants, 9 runs (44 atoms, 40 k-points): from 23 s (1 step) to 2.1 min (5 steps) on 16 vCPUs, summing to 9.3 min."]}}